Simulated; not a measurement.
{"formula": "TlNpSnCl6", "space_group": "P-31c", "property": "Bader charges", "method": {"name": "r²SCAN+U (U = 1 eV on Np), with Bader's analysis of the density", "program": "our DFT code", "known_error": "In our tests on over 100 crystals, our DFT code's and VASP's mean charges of an element differed by 0.01 e in the median, and by about 0.3 e at most, in perchlorates, where our DFT code's match a calculation with all the electrons."}, "notes": ["A Bader charge is not an oxidation state: in a salt it's usually smaller, and in an alloy it also counts how the atoms share the space.", "Our own script averages the atoms' charges, and gives any maximum of the density on a bond between two like atoms of a non-metal or metalloid to those atoms.", "The values leave out spin–orbit coupling.", "The remaining notes are on the crystal's structure and ground state.", "The ground state's moments on neptunium are the spins alone, without the orbital moments that spin–orbit coupling brings. The real moments on neptunium, and their order, may be quite different, or they may vanish.", "With spin–orbit coupling a gap in r²SCAN+U is usually too narrow, so it needn't be nearer the real one than the gap without.", "r²SCAN+U can choose the wrong magnetic order, or give one to a crystal that really has none."], "caution": "The crystal's structure or ground state is in some doubt; see the notes after the results.", "values": {"mean_charges_e": {"Tl": 0.8, "Np": 2.11, "Sn": 1.37, "Cl": -0.71}, "mean_basin_volumes_Å3": {"Tl": 34.5, "Np": 21.6, "Sn": 22.6, "Cl": 36.4}}, "structure": {"cell": {"a": 7.424, "c": 13.048}, "sites": [["Tl", "2b", 0, 0, 0], ["Np", "2c", "1/3", "2/3", 0.25], ["Sn", "2d", "2/3", "1/3", 0.25], ["Cl", "12i", 0.0077, 0.368, 0.1348]], "relaxed_in": "r²SCAN+U (U = 1 eV on Np)", "starting_structure": "a calculated one from the Alexandria database"}, "ground_state": {"method": "r²SCAN+U", "program": "our DFT code", "energy_above_hull_meV_per_atom": 69, "magnetic_order": "ferromagnetic", "kind_of_order_is_decided_in_this_method": false}, "notes_on_the_results": {"notes": ["The basins leave out 4% of the cell, where the density is under 0.001 electrons per bohr³.", "The remaining notes are on the crystal's structure and ground state.", "The magnetic order is undecided, since the lowest states are too close to rank with confidence. The spins lie 7.4 Å or more apart and hardly couple, so they would be paramagnetic at all but the lowest temperatures."]}, "run_times": {"this_property": ["Our DFT code, r²SCAN+U single point with Bader charges (18 atoms, 75 k-points, spin-polarised): 48 s on 16 vCPUs (Intel Xeon)."]}}